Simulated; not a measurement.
{"formula": "MgTe", "space_group": "F-43m", "property": "core-level shift in X-ray photoemission", "of": {"line": "Mg 2p", "reference": "magnesium, in space group 194"}, "method": {"name": "r²SCAN without spin–orbit coupling, with a core electron taken out of one atom in a supercell of 32 atoms, and the valence electrons relaxed (ΔSCF). Our own script subtracts the reference crystal's result", "program": "VASP 6.6.1, with our DFT code and pydefect 0.10.1 for a charged supercell's images", "known_error": "In our tests on 31 lines of mostly covalent crystals with a gap and no oxygen or halogen, it missed the measured shifts by 0.3 eV on average, usually too high, and by about 0.9 in diamond, AlN and ZnS, while in ionic oxides most shifts were about 1 eV too high."}, "notes": ["The hole leaves the supercell charged. The screening part includes a correction of +0.41 eV for its periodic images, with the electrons' permittivity of 5.0 that our DFT code gives in r²SCAN.", "Counted from the valence band's top, as the known error's measurements of such crystals are too, a shift tells as much of that top as of the atom's charge. Counted from the Fermi level, as most spectra are, the line would lie higher by up to that top's real distance from the conduction band. The top is r²SCAN's, whose error differs between kinds of state, so a small shift between two crystals with unlike tops may be the functional's.", "If the valence band's top is mainly of the p states of Te, spin–orbit coupling would raise it, and the shift with it, by tenths of an eV.", "A positive shift is a higher binding energy than the reference's. The initial-state part is from the level's depth in the ground state, and the screening part is positive where the hole is screened less well than in the reference. Satellites, vibrations and surfaces are left out.", "The level's depth is from the crystal's own cell, and the screening part from two runs of the supercell with the same settings, with the hole and without. There the hole's atom is a species of its own, and the others may have softer PAW files.", "The reference was calculated at its measured structure.", "The remaining notes are on the crystal's structure and ground state.", "The gap in r²SCAN+rVV10 is typically 20 to 30% too narrow, by our tests.", "With spin–orbit coupling a gap in r²SCAN+rVV10 is usually too narrow, so it needn't be nearer the real one than the gap without."], "values": {"binding_energy_from_the_valence_band_top_eV": 49.56, "binding_energy_shift_eV": 0.06, "initial_state_part_eV": -1.04, "screening_part_eV": 1.1, "counted_from": "the valence band's top", "reference_counted_from": "the Fermi level"}, "structure": {"cell": {"a": 6.441}, "sites": [["Mg", "4a", 0, 0, 0], ["Te", "4c", 0.25, 0.25, 0.25]], "relaxed_in": "r²SCAN+rVV10", "starting_structure": "a calculated one from the Open Quantum Materials Database"}, "ground_state": {"method": "r²SCAN+rVV10", "program": "our DFT code", "energy_above_hull_meV_per_atom": 0, "magnetic_order": "none"}, "run_times": {"this_property": ["Our DFT code, r²SCAN DFPT permittivity and Born charges with their ground state (2 atoms, 5×5×5 k-mesh, 5×5×5 k-mesh for the density and further k-points of its own for the field's response): 3 s on 4 vCPUs (AMD EPYC).", "pydefect, image-charge correction: 2 s on 4 vCPUs (Intel Xeon).", "Its runs, timed or not, include those on its reference."]}}